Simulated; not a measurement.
{"formula": "LiSr3OsO6", "space_group": "R-3c", "property": "band gap", "method": {"name": "HSE06, without phonons or spin–orbit coupling", "program": "dft", "known_error": "In our one test on a magnet of a 4d or 5d metal HSE06's gap was about 2 eV wider than the measured one, and in 44 magnetic insulators of 3d metals it missed by 0.7 eV on average."}, "notes": ["Excitations within a partly filled d shell can absorb light far below this gap.", "Spin–orbit coupling, which is left out, may change this gap.", "Coordinates of k are in the reciprocal axes of the conventional cell.", "The remaining notes are on the crystal's structure and ground state.", "The magnetic orders were compared without spin–orbit coupling, which is strong on Os, and can change which is lowest.", "r²SCAN can choose the wrong magnetic order, or give one to a crystal that really has none."], "values": {"band_gap_eV": 2.76, "gap_type": "direct", "valence_top_at": "zone-boundary point k = (0.5, 0, 0.5)", "conduction_bottom_at": "zone-boundary point k = (0.5, 0, 0.5)", "least_direct_gap_eV": 2.76, "band_gap_with_spin_orbit_eV": null}, "structure": {"cell": {"a": 9.672, "c": 11.131}, "sites": [["Li", "6a", 0, 0, 0.25], ["Sr", "18e", 0.357, 0, 0.25], ["Os", "6b", 0, 0, 0], ["O", "36f", 0.0218, 0.1742, 0.3948]], "relaxed_in": "r²SCAN", "starting_structure": "a guess, made by putting other elements into another crystal's structure, and relaxing or resizing it with learned potentials"}, "ground_state": {"method": "r²SCAN", "program": "dft", "energy_above_hull_meV_per_atom": 0, "band_gap_eV": 1.53, "band_gap_with_spin_orbit_eV": 1.2, "magnetic_order": "antiferromagnetic"}, "notes_on_the_results": {"notes": ["The valence bands are as high at the zone-boundary point k = (0, 1, 0.5), to within 0.01 eV.", "HSE06 with spin–orbit coupling isn't set up here for magnets. The change that the coupling makes in r²SCAN would leave a gap of 2.44 eV, but what it does to this partly filled shell there needn't hold in HSE06."]}, "run_times": {"this_property": ["HSE06 single point with band energies (22 atoms, 3×3×3 k-mesh, bands at 4 k-points, spin-polarised): 52 s on 16 vCPUs (Intel Xeon)."]}}